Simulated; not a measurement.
{"molecule": "Ru(NH3)", "what": "The cross section and rate for the ionisation of ammineruthenium by electrons, with its polarisability, in the gas", "formula": "H3NRu", "ligands": {"NH3": "ammine"}, "about": "Each species is calculated as one molecule in vacuum, in its lowest form found. Molecules are chosen to fill series, and some have never been made.", "series": ["The ions of M(NH3), in the gas", "The ions of RuL (L neutral), in the gas", "The ions of Ru(CO)ₙ(NH3), in the gas"], "method": {"structure": "The lowest form found of the neutral, a quintet, from starts that the learned potential OrbMol-v2 proposed. It was relaxed in ωB97X-D3(BJ), in PySCF.", "cross_section": "The binary-encounter-Bethe (BEB) model of Kim and Rudd (Phys. Rev. A 50, 3954), a formula with no fitted constant, on the binding and kinetic energies of Hartree–Fock orbitals from PySCF 2.15.1. Those are in def2-TZVP. The level with the largest share (95%) of the orbital that ωB97X-D3(BJ)'s ion lacks is moved to ωB97M-V's vertical ionisation energy, as is any that lies above that, and the others keep Hartree–Fock's energies, which are often too deep. The rates depend strongly on those levels, so they're rougher than the peak. It's the total over all the ions that a collision gives, but leaves out excitation followed by autoionisation. Orbitals of like energies are listed together. Atoms beyond Ne have that basis uncontracted, and SBKJC core potentials, after Huo and Kim (Chem. Phys. Lett. 319, 576). Ionisation from those cores is left out.", "on_G₀W₀'s_levels": "The same sum, on ωB97X-D3(BJ)'s orbitals in that basis, with their binding energies from PySCF's G₀W₀ (density-fitted, by analytic continuation), and with no level moved. Each estimates a band of the photoelectron spectrum, without spin–orbit coupling, though beyond about 20 eV a real band often breaks up into satellites. Levels that DFT puts deeper than 40 eV only keep DFT's energies, and are marked so. A level's make-up is Löwdin's, in the free atoms' orbitals. Each spin has levels of its own, which only roughly stand for the ion's multiplets.", "dipole_and_polarisability": "ωB97M-V without its VV10 term, in PySCF, with all electrons in x2c-TZVPPall and diffuse functions. The polarisability is the electronic part alone, from the dipole in small static fields."}, "checks_against_measurements": ["On 1 measured peak cross section of a transition metal's compound, BEB on Hartree–Fock's levels is off by 0.30 Å² (2.0%), but that is too few to judge. BEB on G₀W₀'s levels is off by 9.7%.", "The rates, and the cross sections away from the peak, aren't checked.", "On 23 measured first photoelectron bands of transition metals' compounds (mostly closed shells), G₀W₀ is off by a mean of 0.25 eV (2.6%) and at most 0.7 eV, which passes the limit of 5% that was set beforehand. Their deeper levels aren't checked.", "On 16 measured polarisabilities (of hydrides, halides, three metallocenes and OsO4), ωB97M-V is off by a mean of 0.31 Å³ (3.6%), which passes the limit of 6% that was set beforehand, as do its trends. It had no case like this one, so this counts as unchecked."], "doubts": ["Some of these results are doubtful; see the notes after them."], "vertical_ionisation_energy_eV": {"ωB97M-V": 5.5, "PBE0-D3(BJ)": 5.81, "r²SCAN-D4": 5.97, "B2GP-PLYP-D3(BJ)": 5.71, "CCSD(T)": 5.8}, "Hartree–Fock_orbitals_[binding_eV,kinetic_eV,electrons]": [[4.7, 8.7, 1, "moved to the ionisation energy"], [8.5, 66.1, 2], [10.4, 66.5, 3], [11.4, 68.3, 2], [13.9, 41.5, 1], [14.7, 44.2, 1], [18.7, 35.9, 4], [32.6, 49.1, 2], [54.7, 60.3, 3], [60.8, 59.6, 3], [82.5, 37.2, 1], [87.6, 36.8, 1], [424.5, 601.9, 2]], "BEB_cross_section_Å²": {"8 eV": 1.38, "10 eV": 2.37, "12 eV": 3.37, "15 eV": 4.73, "20 eV": 6.48, "30 eV": 8.63, "50 eV": 9.96, "70 eV": 10.0, "100 eV": 9.52, "200 eV": 7.49, "500 eV": 4.43, "1000 eV": 2.7}, "its_peak": {"eV": 62, "Å²": 10.1}, "BEB_rate_coefficient_for_Maxwellian_electrons_m³_per_s": {"kT = 2 eV": {"value": 3.1e-15, "with_the_methods'_highest_and_lowest_ionisation_energies": [2.2e-15, 3.1e-15]}, "kT = 3 eV": {"value": 1.1e-14, "with_the_methods'_highest_and_lowest_ionisation_energies": [8.5e-15, 1.1e-14]}, "kT = 5 eV": {"value": 3.5e-14, "with_the_methods'_highest_and_lowest_ionisation_energies": [3e-14, 3.5e-14]}, "kT = 10 eV": {"value": 1.1e-13, "with_the_methods'_highest_and_lowest_ionisation_energies": [9.9e-14, 1.1e-13]}}, "on_G₀W₀'s_levels": {"G₀W₀_levels_[binding_eV,kinetic_eV,electrons,make-up]": [[5.2, 11.9, 1, "88% Ru 5s"], [7.1, 64.7, 2, "100% Ru 4d"], [8.7, 65.6, 3, "94% Ru 4d"], [9.5, 67.4, 2, "100% Ru 4d"], [12.7, 41.8, 1, "86% N 2p"], [13.2, 43.3, 1, "77% N 2p"], [17.8, 36.7, 4, "66% N 2p, 32% H 1s"], [29.0, 50.0, 2, "60% N 2s, 36% H 1s"], [49.8, 60.6, 3, "100% Ru 4p", "DFT's"], [52.6, 60.3, 3, "100% Ru 4p", "DFT's"], [73.4, 37.4, 1, "100% Ru 4s", "DFT's"], [75.9, 37.4, 1, "100% Ru 4s", "DFT's"], [393.2, 601.4, 2, "100% N 1s", "DFT's"]], "BEB_cross_section_Å²": {"8 eV": 1.65, "10 eV": 3.04, "12 eV": 4.41, "15 eV": 6.1, "20 eV": 8.19, "30 eV": 10.6, "50 eV": 12.0, "70 eV": 12.1, "100 eV": 11.4, "200 eV": 8.86, "500 eV": 5.19, "1000 eV": 3.14}, "its_peak": {"eV": 60, "Å²": 12.1}, "BEB_rate_coefficient_for_Maxwellian_electrons_m³_per_s": {"kT = 2 eV": 3.9e-15, "kT = 3 eV": 1.4e-14, "kT = 5 eV": 4.5e-14, "kT = 10 eV": 1.4e-13}, "agreement": "Its first level, at 5.22 eV, is 5% below ωB97M-V's vertical ionisation energy without its spin–orbit shift. Its peak is 21% above that on Hartree–Fock's levels, and its rate at kT = 3 eV is 28% above theirs."}, "in_ωB97M-V": {"dipole_moment_D": 5.04, "mean_polarisability_Å³": 16.2}, "atoms_in_ωB97X-D3(BJ)_Å": "Ru 0.000 0.000 0.000; N 1.046 1.428 -1.618; H 0.379 2.079 -2.018; H 1.445 0.889 -2.380; H 1.794 1.971 -1.200", "notes_on_the_results": {"doubts": ["The methods disagree on the spin of Ru(NH3): the triplet is lower in ωB97M-V, by up to 0.22 eV. The relaxed Ru(NH3) is taken as the quintet in every method."]}, "run_times": ["ωB97X-D3(BJ) relaxations of a neutral species, with its vibrations, and its single points in four functionals and with spin–orbit coupling, and its ions at that structure, its Hartree–Fock orbitals and its dipole in small fields, in PySCF (5 atoms): 535 s on 4 vCPUs (AMD EPYC).", "ωB97X-D3(BJ) single points of a neutral and its cation, with the neutral's Hartree–Fock orbitals and G0W0 levels, in PySCF (5 atoms): 22 s on 4 vCPUs (Intel Xeon)."]}